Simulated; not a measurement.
{"formula": "Y3PdO6", "space_group": "R-3", "property": "electric field gradients and quadrupole couplings", "method": {"name": "r²SCAN", "program": "dft", "known_error": "In our tests on 74 crystals, none a known magnet or with a U, 83 quadrupole couplings lay typically 10% from the measured ones, but small ones can be far off, and in four salts with nearly degenerate d orbitals Fe's Mössbauer splittings were mostly 1.6 to 3 times too large."}, "notes": ["The gradients are for atoms at rest. Vzz is the tensor's principal value of largest size. A coupling is the size of eQVzz/h, for the isotope's tabulated quadrupole moment Q (Stone, IAEA, INDC(NDS)-0833, 2021). A site's number counts its element's sites in the structure's order.", "The gradients are those of the magnetic state, whose order, uneven filling of the orbitals or slight distortion can give a site a gradient or an asymmetry that the structure's symmetry forbids. Where it makes a site's atoms differ, the largest is given. An NQR line leaves out the hyperfine field of that order, which would split it.", "The remaining notes are on the crystal's structure and ground state.", "r²SCAN can choose the wrong magnetic order, or give one to a crystal that really has none."], "caution": "Some of these results are doubtful; see the notes after them.", "values": {"sites": {"Y": {"Vzz_1e21_V_per_m2": 5.58, "asymmetry": 0.19}, "Pd1": {"Vzz_1e21_V_per_m2": null}, "Pd2": {"Vzz_1e21_V_per_m2": null}, "O1": {"Vzz_1e21_V_per_m2": 4.85, "asymmetry": 0.14, "Vzz_axis": "towards a neighbouring Pd", "isotope": "17O", "quadrupole_coupling_size_MHz": 3.0, "highest_NQR_line_MHz": 0.897}, "O2": {"Vzz_1e21_V_per_m2": 11.3, "asymmetry": 0.02, "Vzz_axis": "towards a neighbouring Pd", "isotope": "17O", "quadrupole_coupling_size_MHz": 6.98, "highest_NQR_line_MHz": 2.09}}}, "structure": {"cell": {"a": 9.504, "c": 10.855}, "sites": [["Y", "18f", 0.044, 0.268, 0.2044], ["Pd", "3a", 0, 0, 0], ["Pd", "3b", 0, 0, 0.5], ["O", "18f", 0.0286, 0.2272, 0.4039], ["O", "18f", 0.0291, 0.1804, 0.8845]], "relaxed_in": "r²SCAN", "starting_structure": "a calculated one from the Alexandria database"}, "ground_state": {"method": "r²SCAN", "program": "dft", "energy_above_hull_meV_per_atom": 87, "magnetic_order": "antiferromagnetic", "kind_of_order_is_decided_in_this_method": false}, "notes_on_the_results": {"notes": ["In 10²¹ V/m², Vzz comes out as +0.09 (asymmetry 0.00) at Pd1 and −1.11 (asymmetry 0.00) at Pd2. That isn't given as a value, since it's what is left of large parts that cancel, on which our codes have disagreed.", "By Löwdin's projections, O1's p orbital along the axis of Vzz holds 1.62 electrons, and the two across it 1.70 each on average; O2's p orbital along the axis of Vzz holds 1.48 electrons, and the two across it 1.75 each on average. These counts move charge from anions to cations, so they compare only between sites with like neighbours, and to about 0.03 electron. In our tests such counts followed large changes of a gradient, but not always those of about 10%.", "The remaining notes are on the crystal's structure and ground state.", "The magnetic order is undecided, since the lowest states are too close to rank with confidence.", "The gap depends on the order: in r²SCAN and on the same k-points, another state, with a net moment of 1.0 μB per formula unit, has a gap that is 0.08 eV narrower.", "Without a U, the gap in r²SCAN of a compound with moments on an open d shell can be several times too narrow."]}, "run_times": {"this_property": ["r²SCAN single point with electric field gradients (40 atoms, 4×4×4 k-mesh, spin-polarised): 25 s on 16 vCPUs (AMD EPYC).", "r²SCAN single point (40 atoms, 4×4×4 k-mesh, spin-polarised): 36 s on 16 vCPUs (AMD EPYC).", "Together these used 16 vCPU-minutes."]}}